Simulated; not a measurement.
{"formula": "TaW2", "space_group": "Fmmm", "property": "electric field gradients and quadrupole couplings", "method": {"name": "r²SCAN", "program": "dft", "known_error": "In our tests on 74 crystals, 83 quadrupole couplings of various elements lay typically 10% from the measured ones, and within 25% four times in five, though small ones can be far off."}, "notes": ["The gradients are for atoms at rest. Vzz is the tensor's principal value of largest size. A coupling is the size of eQVzz/h, for the isotope's tabulated quadrupole moment Q (Stone, IAEA, INDC(NDS)-0833, 2021).", "Spin–orbit coupling is left out, which can move the gradients at and beside Ta and W. In our tests it moved some heavy elements' by next to nothing, and Bi's in Bi₂Se₃ by over half.", "We haven't compared a gradient at W with measurement, so the known error doesn't cover it."], "caution": "Some of these results are doubtful; see the notes after them.", "values": {"sites": {"Ta": {"Vzz_1e21_V_per_m2": 8.7, "asymmetry": 0.14, "Vzz_axis": "along b", "isotope": "181Ta", "quadrupole_coupling_size_MHz": 667, "highest_NQR_line_MHz": 143}, "W": {"Vzz_1e21_V_per_m2": 2.45, "asymmetry": 0.99}}}, "structure": {"cell": {"a": 3.198, "b": 4.565, "c": 13.542}, "sites": [["Ta", "4a", 0, 0, 0], ["W", "8i", 0, 0, 0.3308]], "relaxed_in": "r²SCAN", "starting_structure": "a calculated one, made by putting other elements into a structure from the Materials Project or the Crystallography Open Database and relaxing it with the learned potential PET-OMat"}, "ground_state": {"method": "r²SCAN", "program": "dft", "energy_above_hull_meV_per_atom": 51, "magnetic_order": "none"}, "notes_on_the_results": {"notes": ["By Löwdin's projections, Ta's d orbitals hold 4.17 electrons, and dxy + dx²−y² − (dxz + dyz)/2 − dz² is −0.05, with z along the axis of Vzz. These counts move charge from anions to cations, so they compare only between sites with like neighbours, and to about 0.03 electron. A positive imbalance makes Vzz more positive, but uneven p orbitals, which aren't counted, often outweigh it.", "At W, a coarser mesh of k-points may change the gradient by up to a quarter, or by 0.04 × 10²¹ V/m² where it is small.", "Where the asymmetry is near 1, Vzz's sign and axis say little.", "The remaining notes are on the crystal's structure and ground state.", "The crystal lies 51 meV per atom above another structure of this formula, one from OQMD in space group I4/mmm."]}, "run_times": {"this_property": ["r²SCAN single point with electric field gradients (3 atoms, 20,736 k-points): 16 s on 16 vCPUs (AMD EPYC).", "r²SCAN single point with electric field gradients (3 atoms, 7,776 k-points): 21 s on 4 vCPUs (AMD EPYC).", "r²SCAN single point (3 atoms, 4,608 k-points): 23 s on 4 vCPUs (Intel Xeon).", "Together these used 7.2 vCPU-minutes."]}}